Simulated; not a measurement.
{"formula": "MgRh2In2", "space_group": "P4/mbm", "property": "Bader charges", "method": {"name": "r²SCAN, with Bader's analysis of the density", "program": "our DFT code", "known_error": "In our tests on over 100 crystals, our DFT code's and VASP's mean charges of an element differed by 0.01 e in the median, and by about 0.3 e at most, in perchlorates, where our DFT code's match a calculation with all the electrons."}, "notes": ["A Bader charge is not an oxidation state: in a salt it's usually smaller, and in an alloy it also counts how the atoms share the space.", "Our own script averages the atoms' charges, and gives any maximum of the density on a bond between two like atoms of a non-metal or metalloid to those atoms.", "Electrons between the atoms, as in an electride, count as an atom's unless the density has a maximum there."], "values": {"mean_charges_e": {"Mg": 1.53, "Rh": -1.13, "In": 0.36}, "mean_basin_volumes_Å3": {"Mg": 7.2, "Rh": 22.4, "In": 18.6}}, "structure": {"cell": {"a": 7.466, "c": 3.204}, "sites": [["Mg", "2a", 0, 0, 0], ["Rh", "4g", 0.1461, 0.6461, 0], ["In", "4h", 0.348, 0.848, 0.5]], "relaxed_in": "r²SCAN", "starting_structure": "a calculated one from the Alexandria database"}, "ground_state": {"method": "r²SCAN", "program": "our DFT code", "energy_above_hull_meV_per_atom": 69, "magnetic_order": "none"}, "notes_on_the_results": {"notes": ["The remaining notes are on the crystal's structure and ground state.", "Another structure of this formula, one from Alexandria in space group Imma, lies 57 meV per atom below the crystal."]}, "run_times": {"this_property": ["Our DFT code, r²SCAN single point with Bader charges (10 atoms, 500 k-points): 41 s on 4 vCPUs (Intel Xeon)."]}}